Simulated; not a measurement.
{"series": "Adatoms on two layers of pseudomorphic Ag on Pt(111)", "what_changes": "the adatom", "about": "These values are gathered from the members' own records, and the series may have further members that aren't given here. A pair of members is compared in the methods that have both. The methods disagree on it if two put it in opposite orders, each by more than any stated margin, and it's otherwise too close to tell if one is within that margin. Signs are counted likewise. A percentage is null where the mean size is within the margin. Agreement between methods doesn't show that they're right.", "quantities": [{"quantity": "barrier for hopping, in the easiest direction, in eV", "methods_and_checks": ["Plane-wave PAW in the DFT code. Sites and paths were searched on a learned potential that was corrected to each member's first method, and were converged in every semilocal one, while any hybrid's values are single points. A barrier for hopping is the highest saddle on the lowest route that was found from the adatom's lowest site to a copy of it, less that site's energy. On flat faces, mostly of metals, r²SCAN+rVV10's barriers have a median error of 26% against 87 measurements, which misses our mark of 20%. No strained, capped, alloyed or partly covered metal was among them."], "members": [{"member": "Co", "note": "Its own record lists a doubt.", "PBEsol": 0.056, "r²SCAN+rVV10": 0.038, "RPBE": 0.01}, {"member": "Cu", "note": "Its own record lists a doubt.", "PBEsol": 0.064, "r²SCAN+rVV10": 0.056, "RPBE": 0.026}, {"member": "Mo", "note": "Its own record lists a doubt.", "PBEsol": 0.021, "r²SCAN+rVV10": 0.019, "RPBE": 0.008}, {"member": "Ru", "note": "Its own record lists a doubt.", "PBEsol": 0.035, "r²SCAN+rVV10": 0.023, "RPBE": 0.064}, {"member": "Ag", "note": "Its own record lists a doubt.", "PBEsol": 0.045, "r²SCAN+rVV10": 0.038, "RPBE": 0.021}, {"member": "W", "note": "Its own record lists a doubt.", "PBEsol": 0.026, "r²SCAN+rVV10": 0.022, "RPBE": 0.035}, {"member": "Pt", "note": "Its own record lists a doubt.", "PBEsol": 0.045, "r²SCAN+rVV10": 0.055, "RPBE": 0.098}], "agreement": {"margin": 0.02, "all methods": {"on_each_member's_sign": {"agree": 5, "disagree": 0, "too_close_to_tell": 2}, "on_each_pair's_order": {"agree": 1, "disagree": 3, "too_close_to_tell": 17}}, "r²SCAN+rVV10 against PBEsol": {"on_each_member's_sign": {"agree": 6, "disagree": 0, "too_close_to_tell": 1}, "on_each_pair's_order": {"agree": 4, "disagree": 0, "too_close_to_tell": 17}, "mean_difference": -0.00586, "mean_absolute_difference_as_percent_of_the_mean_size": 20.9, "mean_absolute_difference_in_changes_between_members_as_percent_of_their_mean_size": null}, "RPBE against PBEsol": {"on_each_member's_sign": {"agree": 5, "disagree": 0, "too_close_to_tell": 2}, "on_each_pair's_order": {"agree": 1, "disagree": 3, "too_close_to_tell": 17}, "mean_difference": -0.00429, "mean_absolute_difference_as_percent_of_the_mean_size": 72.6, "mean_absolute_difference_in_changes_between_members_as_percent_of_their_mean_size": null}}}, {"quantity": "adsorption energy, in eV", "methods_and_checks": ["Plane-wave PAW in the DFT code. Sites and paths were searched on a learned potential that was corrected to each member's first method, and were converged in every semilocal one, while any hybrid's values are single points. An adsorption energy is from the clean slab and the free atom, and is negative where the atom binds. Against 26 measured adsorption energies of metal atoms, nearly all on metals, r²SCAN+rVV10's median error is 26% (0.53 eV; always guessing the measured median gives 15%), and it binds too strongly in 21. That misses our mark of 10%."], "members": [{"member": "Co", "note": "Its own record lists a doubt.", "PBEsol": -2.83, "r²SCAN+rVV10": -2.663, "RPBE": -1.915}, {"member": "Cu", "note": "Its own record lists a doubt.", "PBEsol": -2.804, "r²SCAN+rVV10": -2.81, "RPBE": -1.98}, {"member": "Mo", "note": "Its own record lists a doubt.", "PBEsol": -2.326, "r²SCAN+rVV10": -2.043, "RPBE": -1.519}, {"member": "Ru", "note": "Its own record lists a doubt.", "PBEsol": -3.064, "r²SCAN+rVV10": -2.707, "RPBE": -2.0}, {"member": "Ag", "note": "Its own record lists a doubt.", "PBEsol": -2.395, "r²SCAN+rVV10": -2.466, "RPBE": -1.586}, {"member": "W", "note": "Its own record lists a doubt.", "PBEsol": -2.807, "r²SCAN+rVV10": -2.416, "RPBE": -1.91}, {"member": "Pt", "note": "Its own record lists a doubt.", "PBEsol": -4.219, "r²SCAN+rVV10": -3.999, "RPBE": -3.155}], "agreement": {"margin": 0.02, "all methods": {"on_each_member's_sign": {"agree": 7, "disagree": 0}, "on_each_pair's_order": {"agree": 16, "disagree": 3, "too_close_to_tell": 2}}, "r²SCAN+rVV10 against PBEsol": {"on_each_member's_sign": {"agree": 7, "disagree": 0}, "on_each_pair's_order": {"agree": 17, "disagree": 3, "too_close_to_tell": 1}, "mean_difference": 0.192, "mean_absolute_difference_as_percent_of_the_mean_size": 7.3, "mean_absolute_difference_in_changes_between_members_as_percent_of_their_mean_size": 31.6}, "RPBE against PBEsol": {"on_each_member's_sign": {"agree": 7, "disagree": 0}, "on_each_pair's_order": {"agree": 17, "disagree": 1, "too_close_to_tell": 3}, "mean_difference": 0.911, "mean_absolute_difference_as_percent_of_the_mean_size": 31.2, "mean_absolute_difference_in_changes_between_members_as_percent_of_their_mean_size": 19.5}}}]}